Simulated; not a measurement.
{"formula": "CeCu2Si2", "space_group": "I4/mmm", "property": "the elastic constants, and the bulk, shear and Young's moduli, in HSE06+D3", "method": {"name": "small strains in HSE06, starting from the crystal as relaxed in HSE06+D3", "program": "dft", "run_in": "HSE06+D3", "as_run": ["There are no reliable elastic constants in HSE06+D3. The change in r²SCAN's energies between the two k-meshes doesn't fit a stress that is linear in the strain, so it can't correct for the coarse k-mesh."], "in_general": "The crystal is relaxed in HSE06, with D3 dispersion if its ground state is in HSE06+D3 or has layers, chains or molecules, and strained slightly along each independent direction, in its magnetic order. Each cell's atoms are relaxed on a coarse k-mesh, and r²SCAN's change of stress on a fine one corrects for that, except in magnetic, correlated or nearly gapless insulators. The moduli are Hill's means at 0 K. The DFT code relaxes the crystal and each strained cell's atoms, and gives the stresses. Our own scripts combine them and fit the constants."}, "caution": "Some of these results are doubtful; see the notes after them.", "values": {"bulk_modulus_in_HSE06+D3_in_GPa": null, "shear_modulus_in_HSE06+D3_in_GPa": null, "Young's_modulus_in_HSE06+D3_in_GPa": null}, "structure": {"cell": {"a": 4.024, "c": 9.782}, "sites": [["Ce", "2a", 0, 0, 0], ["Cu", "4d", 0, 0.5, 0.25], ["Si", "4e", 0, 0, 0.379]], "relaxed_in": "HSE06+D3", "starting_structure": "a measured one from the Crystallography Open Database"}, "notes_on_the_results": {"notes": ["There are no reliable elastic constants in HSE06+D3. The change in r²SCAN's energies between the two k-meshes doesn't fit a stress that is linear in the strain, so it can't correct for the coarse k-mesh.", "A linear fit to the stresses all the same gives, in GPa, C₁₁ = 231, C₁₂ = 54.5, C₁₃ = 85.5, C₃₃ = 245, C₄₄ = 113, C₆₆ = 82.9 (atoms relaxed under strains of about 2%, x along a and y in the plane of a and b, averaged over magnetic domains). Hill's mean of those gives a bulk modulus of 128 GPa and a shear modulus of 92.5 GPa. These numbers may be far off, and don't count as results."]}, "run_times": {"this_calculation": ["r²SCAN+rVV10 relaxation in a fixed cell for the elastic constants, 15 runs (10 atoms, 13×13×13 k-mesh, spin-polarised): from 4.4 min (3 steps) to 32 min (5 steps) on 16 vCPUs, summing to 3.8 h.", "HSE06+D3 relaxation in a fixed cell for the elastic constants, 9 runs (10 atoms, 64 k-points, spin-polarised): from 13 min to 54 min (both of those: 6 steps) on 16 vCPUs, summing to 4.0 h.", "r²SCAN+rVV10 single point for the elastic constants, 24 runs (10 atoms, spin-polarised): from 49 s to 6.4 min (both of those: 64 k-points) on 4 vCPUs, summing to 53 min.", "r²SCAN+rVV10 single point for the elastic constants, 25 runs (10 atoms, spin-polarised): from 24 s (100 k-points) to 11 min (13×13×13 k-mesh) on 16 vCPUs, summing to 90 min.", "HSE06+D3 single point for the elastic constants, 8 runs (10 atoms, 100 k-points, spin-polarised): 9.0 min to 7.2 h each on 16 vCPUs, summing to 9.1 h.", "Together these used 297 vCPU-hours."]}}